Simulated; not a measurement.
{"formula": "Hf3CuO", "space_group": "Cmcm", "property": "plasma frequency and Fermi velocity", "method": {"name": "r²SCAN", "program": "The DFT code and BoltzTraP2 26.3.1", "known_error": "In our tests on 28 metals, its plasma frequencies missed the measured ones by 13% in the median and were mostly too high, most of all in the magnets Fe and FeSn, at 1.7 and 2.6 times the measured."}, "notes": ["BoltzTraP2 interpolated the bands from 1540 irreducible k-points. The sums over the Fermi surface are at 300 K, without spin–orbit coupling. The plasma frequency is Drude's, unscreened. All electrons are taken to have one mean free path λ, which isn't calculated. Correlations that make electrons heavier are left out."], "values": {"plasma_frequency_eV": 3.5, "rms_fermi_velocity_1e5_m_per_s": 3.11, "resistivity_times_mean_free_path_1e-16_ohm_m2": 14.0, "lowest_plasma_frequency_eV": 2.55, "highest_plasma_frequency_eV": 4.78, "resistivity_times_mean_free_path_along_best_axis_1e-16_ohm_m2": 8.26, "resistivity_times_mean_free_path_along_worst_axis_1e-16_ohm_m2": 22.6}, "structure": {"cell": {"a": 3.335, "b": 10.881, "c": 8.677}, "sites": [["Hf", "4c", 0, 0.0583, 0.25], ["Hf", "8f", 0, 0.3662, 0.0534], ["Cu", "4c", 0, 0.7512, 0.25], ["O", "4a", 0, 0, 0]], "relaxed_in": "r²SCAN", "starting_structure": "a calculated one from the Alexandria database"}, "ground_state": {"method": "r²SCAN", "program": "dft", "energy_above_hull_meV_per_atom": 31, "magnetic_order": "none"}, "notes_on_the_results": {"notes": ["The plasma frequency is 4.78 eV along a, 2.73 along b and 2.55 along c, with a root mean square of 3.50. On their own k-mesh, these sums have 0.76 states per eV and atom at the Fermi level.", "The resistivity times λ is 8.26 × 10⁻¹⁶ Ω m² along a, 20.2 along b and 22.6 along c, with a harmonic mean of 14.0."]}, "run_times": {"this_property": ["r²SCAN single point with band energies, 5 runs (10 atoms, 288 k-points): from 29 s (bands at 238 k-points) to 96 s (bands at 560 k-points) on 4 vCPUs, summing to 4.2 min.", "r²SCAN single point with band energies (10 atoms, 288 k-points, bands at 320 k-points): 21 s on 16 vCPUs (Intel Xeon).", "r²SCAN single point with band energies (10 atoms, 288 k-points, bands at 1,540 k-points): 4 s on one H100 GPU.", "BoltzTraP2, band interpolation and Boltzmann transport, 4 runs (10 atoms, 7 bands): from 4 s (96 irreducible k-points) to 13 s (1,540 irreducible k-points) on 4 vCPUs (Intel Xeon), summing to 27 s.", "Together these used 24 vCPU-minutes and 4 s of an H100."]}}